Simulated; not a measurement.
{"formula": "Li3FeH7", "space_group": "Cm", "property": "electric field gradients and quadrupole couplings", "method": {"name": "r²SCAN", "program": "dft", "known_error": "In our tests on 74 crystals, 83 quadrupole couplings of various elements lay typically 10% from the measured ones, and within 25% four times in five, though small ones can be far off."}, "notes": ["The gradients are for atoms at rest. Vzz is the tensor's principal value of largest size. A coupling is the size of eQVzz/h, for the isotope's tabulated quadrupole moment Q (Stone, IAEA, INDC(NDS)-0833, 2021). A site's number counts its element's sites in the structure's order.", "Our tests had no ²H.", "The remaining notes are on the crystal's structure and ground state.", "The gap in r²SCAN is typically 20 to 30% too narrow, by our tests.", "r²SCAN puts the magnetic metals Cr, Fe and Co too low in energy beside many of their compounds, so this crystal's energy above the hull may be too high."], "values": {"sites": {"Li1": {"Vzz_1e21_V_per_m2": -0.117, "asymmetry": 0.33, "Vzz_axis": "towards a neighbouring H", "isotope": "7Li", "quadrupole_coupling_size_MHz": 0.113, "highest_NQR_line_MHz": 0.057}, "Li2": {"Vzz_1e21_V_per_m2": 0.056, "asymmetry": 0.5, "Vzz_axis": "at 30° to the line to its nearest atom, an H", "isotope": "7Li", "quadrupole_coupling_size_MHz": 0.054, "highest_NQR_line_MHz": 0.028}, "Fe": {"Vzz_1e21_V_per_m2": -8.4, "asymmetry": 0.06}, "H1": {"Vzz_1e21_V_per_m2": 1.31, "asymmetry": 0.07, "isotope": "2H", "quadrupole_coupling_size_MHz": 0.09, "highest_NQR_line_MHz": 0.069}, "H2": {"Vzz_1e21_V_per_m2": 1.24, "asymmetry": 0.01, "isotope": "2H", "quadrupole_coupling_size_MHz": 0.085, "highest_NQR_line_MHz": 0.064}, "H3": {"Vzz_1e21_V_per_m2": 1.22, "asymmetry": 0.02, "isotope": "2H", "quadrupole_coupling_size_MHz": 0.084, "highest_NQR_line_MHz": 0.064}, "H4": {"Vzz_1e21_V_per_m2": 1.33, "asymmetry": 0.17, "isotope": "2H", "quadrupole_coupling_size_MHz": 0.092, "highest_NQR_line_MHz": 0.073}, "H5": {"Vzz_1e21_V_per_m2": 1.38, "asymmetry": 0.04, "isotope": "2H", "quadrupole_coupling_size_MHz": 0.096, "highest_NQR_line_MHz": 0.073}}}, "structure": {"cell": {"a": 6.607, "b": 6.784, "c": 4.647, "beta": 134.02}, "sites": [["Li", "2a", 0, 0, 0], ["Li", "4b", 0.0214, 0.271, 0.5045], ["Fe", "2a", 0.5148, 0, 0.9835], ["H", "2a", 0.2419, 0, 0.8907], ["H", "2a", 0.3301, 0, 0.5233], ["H", "2a", 0.699, 0, 0.4468], ["H", "4b", 0.2293, 0.3769, 0.0419], ["H", "4b", 0.4463, 0.2164, 0.9649]], "relaxed_in": "r²SCAN", "starting_structure": "a calculated one from the Alexandria database"}, "ground_state": {"method": "r²SCAN", "program": "dft", "energy_above_hull_meV_per_atom": 44, "magnetic_order": "none"}, "run_times": {"this_property": ["r²SCAN single point with electric field gradients (11 atoms, 8×8×8 k-mesh): 17 s on 4 vCPUs (Intel Xeon)."]}}